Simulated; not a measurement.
{"material": "amorphous Zn₇₂Sn₁₈Hf₁₀ oxide", "family": "amorphous oxide semiconductors", "design": {"base": "Zn", "second": "Hf", "second_percent": 10, "third": "Sn", "third_percent": 18, "fourth": null, "fourth_percent": 0}, "nominal_atomic_percent": {"Hf": 4.39, "O": 56.14, "Sn": 7.89, "Zn": 31.58}, "method": "The learned potential PET-MAD-S 1.6 cooled 6 melts of about 99 atoms (starting temperature 2700 to 3500 K) at 60 to 76 K/ps, with its pressure corrected to DFT's, to 45% of their starting temperature, and then to 300 K in a few ps. r²SCAN+rVV10 then relaxed each glass's atoms and volume at 0 K. Springs kept the hot anions from pairing. So fast a quench leaves more disorder than a real glass has, and the composition may really crystallise or unmix. VASP then calculated the cells in r²SCAN+rVV10 at one k-point, without spin. A cell counts as relaxed if no force is over 0.15 eV/Å. A learned potential proposes how the ions follow a strain or a field, and directions in which it slides are pinned. That can leave one cell's modulus a fifth too high. The moduli are Voigt's averages, an upper bound. Neighbours are counted within 1.32 times the cation's usual distance to its three nearest anions, and their means are over the cations. The mean bond length averages each kind of bond's median. The formation energy is from the elements' crystals and molecules, whose runs had their own cutoff and k-meshes, with no correction. The electrons' responses are plain r²SCAN's. ε∞ is from our DFT code, by perturbation theory on a 3×3×3 mesh, with the cells as VASP had relaxed them. The ions' part of κ is VASP's, with Born charges from a finite field at one k-point. The spectrum is VASP's, of independent electrons on a 3×3×3 mesh, with the empty bands raised by HSE06's shift. Tauc's line is fitted where α is 30,000 to 200,000 per cm, and no gap is given where it ends well below the cells' lowest transitions. The index is at 633 nm, from our DFT code's ε∞, with that spectrum's dispersion.", "check_against_measurements": {"summary": "Against measurements on dense films and bulk glasses of oxides and oxynitrides, this method's mean error, and its root-mean-square error in a change, were: density 1% low and 5% (45 cases); Young's modulus 18% low and 21% (29 cases); index 1% high and 3% (34 cases); dielectric constant κ 3% low and 37% (76 cases); Tauc gap 13% low and 23% (31 cases, and 1 with no value). Over amorphous materials of all sorts, they were 1% high and 2% for 50 bond lengths, and 1% high and 13% for 53 coordination numbers. No formation energy or thermal conductivity was compared. Those cases had ε∞ from VASP's finite field at one k-point, so the index and κ with our DFT code's ε∞ haven't been compared with measurements.", "properties": {"density": {"bar": "met", "least_change_taken_as_resolved": "12%"}, "Young's modulus": {"bar": "missed, with an error in a change of 21% (23% among films), against a bar of 11% and 64% for predicting no change", "least_change_taken_as_resolved": "26%"}, "refractive index": {"bar": "missed, with an error in a change of 4.1% among films, against a bar of 3.5% and 19% for predicting no change", "least_change_taken_as_resolved": "7%"}, "dielectric constant κ": {"bar": "missed, with an error in a change of 37% (45% among films), against a bar of 15% and 90% for predicting no change", "least_change_taken_as_resolved": "57%"}, "mean bond length": {"bar": "missed, with an error in a change of 2.7% among films, against a bar of 2% and 22% for predicting no change", "least_change_taken_as_resolved": "4%"}, "mean coordination number": {"bar": "missed, with an error in a change of 13% (15% among films), against a bar of 10% and 69% for predicting no change", "least_change_taken_as_resolved": "17%"}}}, "density_g_per_cm3": {"mean": 6.35, "standard_error": 0.048, "cells": 6}, "youngs_modulus_gpa": {"mean": 106.048, "standard_error": 2.102, "cells": 6}, "refractive_index": {"mean": 2.084, "standard_error": 0.013, "cells": 4}, "static_dielectric_constant": {"mean": 14.129, "standard_error": 0.535, "cells": 4}, "mean_coordination": {"mean": 4.762, "standard_error": 0.036, "cells": 6}, "mean_bond_length_angstrom": {"mean": 2.02, "standard_error": 0.002, "cells": 6}, "formation_energy_ev_per_atom": {"mean": -1.882, "standard_error": 0.015, "cells": 6}, "reuss_lower_bound_on_youngs_modulus_gpa": 92.666, "neighbours": {"Hf": {"O": {"number": 6.269, "median_distance_angstrom": 2.1}}, "O": {"Hf": {"number": 0.489, "median_distance_angstrom": 2.1}, "Sn": {"number": 0.808, "median_distance_angstrom": 2.058}, "Zn": {"number": 2.42, "median_distance_angstrom": 1.991}}, "Sn": {"O": {"number": 5.723, "median_distance_angstrom": 2.058}}, "Zn": {"O": {"number": 4.31, "median_distance_angstrom": 1.991}}}, "notes_on_the_results": {"remarks": ["HSE06's highest filled and lowest empty levels at Γ, which may be a defect's, lie 2.85, 2.86, 2.78, 2.70 eV apart in the cells. It puts the six levels on each side of the gap 1.24 eV further apart, on average, than r²SCAN does.", "No Tauc gap is given, since the fitted line ends below the cells' lowest transitions.", "The cells' own indices are 2.076, 2.095, 2.053, 2.112, and those cells' mean density is 6.314 g/cm³."]}, "run_times": ["r²SCAN response to a field in our DFT code, 4 runs (98 atoms): 30 to 44 s each on one H100."]}